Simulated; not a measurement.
{"formula": "Ba4ZrTi3O12", "space_group": "I4mm", "property": "core-level shift in X-ray photoemission", "of": {"line": "Ti 2p", "reference": "titanium, in space group 194"}, "method": {"name": "r²SCAN without spin–orbit coupling, with a core electron taken out of one atom in a supercell of 80 atoms, and the valence electrons relaxed (ΔSCF). Our own script subtracts the reference crystal's result", "program": "VASP 6.6.1, with our DFT code and pydefect 0.10.1 for a charged supercell's images", "known_error": "In our tests on 16 lines of oxides with a gap, 11 shifts were 0.4 to 1.5 eV above the measured ones, by 1.1 on average, and the others, which were Ti's and those of the narrow-gap Bi₂O₂Se, were up to 0.8 below them."}, "notes": ["The hole leaves the supercell charged. The screening part includes a correction of +0.39 eV for its periodic images, with the electrons' permittivity of 5.0 to 5.4 that our DFT code gives in r²SCAN.", "Counted from the valence band's top, as the known error's measurements of such crystals are too, a shift tells as much of that top as of the atom's charge. Counted from the Fermi level, as most spectra are, the line would lie higher by up to that top's real distance from the conduction band. The top is r²SCAN's, whose error differs between kinds of state, so a small shift between two crystals with unlike tops may be the functional's.", "The sites of Ti are numbered as the structure lists them, and a value without a site is the mean over its atoms.", "A positive shift is a higher binding energy than the reference's. The initial-state part is from the level's depth in the ground state, and the screening part is positive where the hole is screened less well than in the reference. Satellites, vibrations and surfaces are left out.", "The level's depth is from the crystal's own cell, and the screening part from two runs of the supercell with the same settings, with the hole and without. There the hole's atom is a species of its own, and the others may have softer PAW files.", "The reference was calculated at its measured structure.", "The remaining notes are on the crystal's structure and ground state.", "The gap in r²SCAN is typically 20 to 30% too narrow, by our tests."], "values": {"binding_energy_from_the_valence_band_top_eV": 455.49, "binding_energy_shift_eV": 1.69, "initial_state_part_eV": -0.05, "screening_part_eV": 1.74, "binding_energy_from_the_valence_band_top_by_site_eV": {"Ti1": 455.61, "Ti2": 455.43}, "binding_energy_shift_by_site_eV": {"Ti1": 1.81, "Ti2": 1.63}, "initial_state_part_by_site_eV": {"Ti1": 0.17, "Ti2": -0.15}, "screening_part_by_site_eV": {"Ti1": 1.64, "Ti2": 1.78}, "counted_from": "the valence band's top", "reference_counted_from": "the Fermi level"}, "structure": {"cell": {"a": 8.073, "c": 8.209}, "sites": [["Ba", "8c", 0.2493, 0.2493, 0], ["Zr", "2a", 0, 0, 0.2525], ["Ti", "2a", 0, 0, 0.7505], ["Ti", "4b", 0, 0.5, 0.2376], ["O", "2a", 0, 0, -0.0004], ["O", "2a", 0, 0, 0.5147], ["O", "4b", 0, 0.5, 0.0163], ["O", "8d", 0.2496, 0, 0.7561], ["O", "8d", 0.2585, 0, 0.2594]], "relaxed_in": "r²SCAN", "starting_structure": "an ordered model of a disordered alloy, made by putting other elements into a structure from the Materials Project or the Crystallography Open Database and relaxing it with the learned potential PET-OMat"}, "ground_state": {"method": "r²SCAN", "program": "our DFT code", "energy_above_hull_meV_per_atom": 7, "magnetic_order": "none"}, "run_times": {"this_property": ["Our DFT code, r²SCAN DFPT permittivity and Born charges with their ground state (20 atoms, 4×4×4 k-mesh, further k-points of its own for the field's response): 17 s on 16 vCPUs (AMD EPYC).", "pydefect, image-charge correction: 1 s on 4 vCPUs (Intel Xeon).", "Its runs, timed or not, include those on its reference."]}}